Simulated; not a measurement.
{"formula": "Bi4Sb2S9", "space_group": "C2/c", "property": "surface energy and band edges", "of": {"face": "(1 1 -1)", "terminations": ["S, with Sb at 0.25 Å, BiS (out of BiSbS2) at 1.22 Å and S at 1.64 Å beneath it as cut", "SbS (out of BiSbS2), with S at 0.31 Å, S at 0.71 Å, Bi at 0.83 Å and S at 1.55 Å beneath it as cut"]}, "method": {"name": "r²SCAN+rVV10 on a slab", "program": "dft"}, "notes": ["The cut isn't flat, but goes round some atoms.", "The slab's two sides differ, so its energy and stress are their means, and any pair of numbers is in the order of the terminations.", "The slab is bare and stoichiometric. A learned potential (PET-OMat) chose its cut.", "The values leave out spin–orbit coupling.", "The remaining notes are on the crystal's structure and ground state.", "Without spin–orbit coupling, the gap in r²SCAN+rVV10 of a compound of Pb, Bi or Po can be far wider than the real one, as it is in PbTe and Bi₂Te₃.", "With spin–orbit coupling a gap in r²SCAN+rVV10 is usually too narrow, so it needn't be nearer the real one than the gap without."], "caution": "Some of these results are doubtful; see the notes after them.", "values": {"mean_surface_energy_J_per_m2": null, "ionisation_energy_eV": null, "electron_affinity_eV": null}, "structure": {"cell": {"a": 11.401, "b": 7.698, "c": 18.958, "beta": 88.01}, "sites": [["Bi", "8f", 0.166, 0.0097, 0.4803], ["Bi", "8f", 0.163, 0.0125, 0.6793], ["Sb", "8f", 0.0095, 0.5002, 0.8457], ["S", "4e", 0, 0.7368, 0.25], ["S", "8f", 0.0174, 0.1599, 0.0731], ["S", "8f", 0.1506, 0.3332, 0.2657], ["S", "8f", 0.1582, 0.2522, 0.5791], ["S", "8f", 0.1767, 0.3496, 0.9035]], "relaxed_in": "r²SCAN+rVV10", "starting_structure": "a calculated one from the Alexandria database", "slab": {"atoms": 90, "thickness_A": 18.0, "surface_cell": {"a": 6.88, "b": 20.35, "gamma": 81.2}}}, "ground_state": {"method": "r²SCAN+rVV10", "program": "dft", "energy_above_hull_meV_per_atom": 75, "magnetic_order": "none"}, "notes_on_the_results": {"notes": ["As cut, the slab has an electric field inside, from a polar cut or from charge that passes between its sides, and it wasn't relaxed. Another termination of this face needn't have one. Such a field tilts a slab's levels, and makes its energy depend on its thickness. So its figures are unreliable, and none is given as a value.", "The cut breaks 2.2 Bi–S (2.91 to 2.97 Å) and 2.2 Sb–S (2.58 to 3.02 Å) bonds per nm², besides 2.9 Bi–S (3.13 Å) and 2.9 Sb–S (3.05 to 3.12 Å) contacts, for the two new faces together.", "The remaining notes are on the crystal's structure and ground state.", "The ground state's band edges weren't searched for again with spin–orbit coupling, so its gap with that may be too wide."], "on_the_method": {"known_error": "None applies, since it gives no value."}}, "run_times": {"this_property": ["The learned potential PET-OMat, first guess at the structure, which DFT may not use (30 atoms): 8 s on 4 vCPUs (Intel Xeon).", "The learned potential PET-OMat, screening and relaxations of candidate slabs, 4 runs: from 2.3 min (at most 128 atoms, 1 face) to 11 min (at most 128 atoms, 14 faces) on 16 vCPUs (AMD EPYC), summing to 19 min.", "r²SCAN+rVV10 relaxation in a fixed cell (90 atoms, 3 k-points, cell with vacuum, 7 steps): 6 s on one H100 GPU.", "r²SCAN+rVV10 relaxation in a fixed cell, 4 runs (3 k-points, cell with vacuum): from 40 s (60 atoms, 10 steps) to 2.2 min (120 atoms, 5 steps) on 16 vCPUs, summing to 5.4 min.", "r²SCAN+rVV10 single point, 11 runs: from 11 s (60 atoms, 3 k-points, cell with vacuum) to 7.4 min (90 atoms, 24 k-points, cell with vacuum) on 16 vCPUs, summing to 21 min.", "r²SCAN+rVV10 single point, 4 runs: from 16 s (30 atoms, 15 k-points) to 2.1 min (60 atoms, 6 k-points, cell with vacuum) on 4 vCPUs, summing to 3.5 min.", "r²SCAN+rVV10 single point with band energies, 3 runs: from 15 s (30 atoms, 30 k-points, bands at 1 k-point) to 3.9 min (120 atoms, 3 k-points, bands at 11 k-points, cell with vacuum) on 16 vCPUs (Intel Xeon), summing to 7.5 min.", "r²SCAN+rVV10 single point with band energies (30 atoms, 9 k-points, bands at 1 k-point): 45 s on 4 vCPUs (Intel Xeon).", "HSE06 single point with band energies (30 atoms, 16 k-points, bands at 6 k-points): 63 s on 32 vCPUs (AMD EPYC).", "HSE06 single point, 2 runs (2 k-points, cell with vacuum): 78 s (60 atoms) and 8.5 min (90 atoms) on 16 vCPUs.", "Together these used 18 vCPU-hours and 6 s of an H100.", "These runs were for 5 cuts of its faces together."]}}